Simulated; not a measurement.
{"formula": "Sr5Bi3Br", "space_group": "P6_3/mcm", "property": "orbital make-up of the electronic states", "method": {"name": "r²SCAN+rVV10, with Löwdin's projections of the states", "program": "our DFT code", "known_error": "In our tests on 61 crystals, our DFT code and VASP agreed within 0.05 eV on a centre and 1 point on a share nine times in ten, but another choice of orbitals often changes a share by 10 to 60% of itself, and typically moves a centre by 0.1 eV, or by 0.3 for an early metal's d and 0.7 for a metal's p."}, "notes": ["Our DFT code projects the states on free atoms' orbitals, made orthogonal by Löwdin's method, and our own script averages over energy, so counts and shares are approximate.", "A shell's centre is the mean energy of the middle 80% of its filled states, over all its element's atoms, and its marks are the means around their 10% and 90% points. Its count includes its share of the bonds, so a formally empty shell has one too.", "Energies are from the valence-band top, and states are counted down to −17 eV. A shell may have gaps between its marks, so its centre is a mean and needn't be a level. Weight in a distant band can pull a mark far out, and the centre too.", "The shares of the highest filled and the lowest empty state are means over any states that are degenerate with them. Those within 0.3 eV can differ, since a flatter band nearby can outweigh that state.", "The rest of the states lies in shells that aren't named, such as most elements' outer s, or in no orbital, as between the atoms. At the lowest empty state it is so large that the named shells are a poor description. Most metals' empty p shells aren't projected on, so their neighbours' counts and shares take in part of that weight.", "The empty d shell of Sr is projected on for the shares, and not for the counts.", "The d shell of Sr is wide enough to take in part of the neighbours' states, so its weight in the filled states can be too high.", "These states are calculated without spin–orbit coupling, which would split Bi 6p and Br 4p, and could mix or swap the make-up of the band edges.", "The remaining notes are on the crystal's structure and ground state.", "Without spin–orbit coupling, the gap in r²SCAN+rVV10 of a compound of Pb, Bi or Po can be far wider than the real one, as it is in PbTe and Bi₂Te₃.", "With spin–orbit coupling a gap in r²SCAN+rVV10 is usually too narrow, so it needn't be nearer the real one than the gap without."], "values": {"filled_shells": {"Bi 6s": {"electrons_per_atom": 1.8, "centre_eV": -10.69, "lower_mark_eV": -10.9, "upper_mark_eV": -10.4}, "Bi 6p": {"electrons_per_atom": 4.9, "centre_eV": -2.14, "lower_mark_eV": -3.2, "upper_mark_eV": -1.2}, "Br 4p": {"electrons_per_atom": 5.7, "centre_eV": -5.95, "lower_mark_eV": -6.5, "upper_mark_eV": -5.1}}, "shares_within_0.3_eV_of_the_valence_band_top_percent": {"Bi 6p": 80, "Sr 4d": 15, "Bi 6s": 1, "Br 4p": 1, "the rest": 4}, "shares_within_0.3_eV_of_the_conduction_band_bottom_percent": {"Sr 4d": 57, "Bi 6s": 9, "Bi 6p": 7, "the rest": 26}, "shares_of_the_highest_filled_state_percent": {"Bi 6p": 93, "Sr 4d": 4, "Br 4p": 1, "the rest": 2}, "shares_of_the_lowest_empty_state_percent": {"Sr 4d": 40, "Bi 6s": 18, "Bi 6p": 2, "the rest": 40}}, "structure": {"cell": {"a": 9.755, "c": 7.57}, "sites": [["Sr", "4d", "1/3", "2/3", 0], ["Sr", "6g", 0.2604, 0, 0.25], ["Bi", "6g", 0.6091, 0, 0.25], ["Br", "2b", 0, 0, 0]], "relaxed_in": "r²SCAN+rVV10", "starting_structure": "a guess, made by putting other elements into another crystal's structure, and relaxing or resizing it with learned potentials"}, "ground_state": {"method": "r²SCAN+rVV10", "program": "our DFT code", "energy_above_hull_meV_per_atom": 0, "magnetic_order": "none"}, "run_times": {"this_property": ["Our DFT code, r²SCAN+rVV10 single point with density of states, 2 runs (18 atoms, 4×4×4 k-mesh, 392-point k-mesh for the density of states): 40 to 56 s each on 16 vCPUs (Intel Xeon).", "Of these, the runs added for the analysis of the shells (methods run: r²SCAN+rVV10) used 11 vCPU-minutes.", "Of these, the runs added for the analysis of the band edges (methods run: r²SCAN+rVV10) used 15 vCPU-minutes.", "A calculation may also rest on runs that weren't added for it."]}}